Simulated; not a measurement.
{"material": "amorphous SiO₂/largely crystalline HfO₂ with an oxide layer of 75% Pb and 25% V", "family": "dipole layers between amorphous silica and largely crystalline hafnia", "design": {"dopant": "Pb", "codopant": "V", "share": 25}, "added_cations_1e14_per_cm2": {"Pb": 5.44, "V": 1.81}, "method": "Learned potentials made this structure. NEP89 quenched the two films, and PET-MAD relaxed them, and then, with every mass set to 25 u, melted the middle of the stack at 5000 K, held it at 3200 K for 4.5 ps, cooled it to 1400 K in 9 ps and then to 100 K, and relaxed it. r²SCAN at 500 eV (PAW, Γ point, dipole correction) then relaxed it for up to 12 steps, towards 0.12 eV/Å. Atoms tagged 0 stayed where the potentials put them, and those tagged 2 moved as one body. The undoped stacks' and crystalline oxides' values were calculated beforehand in the DFT code, with the same PAW files. A threshold shift is the vacuum step of a blank, which is the same stack with a layer of HfO₂, less this stack's.", "check_against_measurements": "This method missed its check: for six elements, differences between mean shifts were 0.32 V off, where 0.25 was allowed and predicting no change gives 0.44. That supports a large change's direction, and not its size. The other quantities are unchecked. No measured shift was compared for Pb. No measured shift was compared for V.", "limits": "There is no silicon channel, gate metal or fixed charge, and the layer was put at the interface by hand. The potentials have no explicit long-range electrostatics. PET-MAD's energies favour large dipoles more than r²SCAN's do, so it probably exaggerates differences between layers. The slab's free faces can set its gap. The melt's height is fixed by an assumed volume for each oxide, which the added thickness mostly repeats.", "note": "This is one small glass. Its step scatters from glass to glass by 0.6 to 1.2 V, depending on the layer, so only the mean of many is a prediction. A state's shares are as the DFT code divides it among the atoms, and another division would give other shares.", "zero_of_the_shifts": "The blank only adds HfO₂ to HfO₂, which should shift nothing, yet its vacuum step lies 0.26 ± 0.05 V from that of the stack with no layer, for an unknown cause. So the zero of these shifts is unsure by about that much, and those from the blank were mostly more negative than the measured ones.", "threshold_shift_of_all_cells_V": {"mean": -0.784, "standard_error": 0.07, "cells": 127, "mean_from_the_stack_with_no_layer": -0.523}, "r2SCAN": {"vacuum_step_hafnia_less_silica_eV": -1.261, "slab_gap_eV": 2.42, "highest_filled_state_shares": {"Si": 0.0, "O": 0.76, "Hf": 0.02, "Pb": 0.21, "V": 0.01}, "lowest_empty_state_shares": {"Si": 0.0, "O": 0.25, "Hf": 0.03, "Pb": 0.04, "V": 0.68}, "threshold_shift_V": -0.283, "largest_force_left_eV_per_angstrom": 0.103, "dopants": {"Pb": {"effective_coordination_number": 3.5, "oxygen_bond_angstrom": 2.356, "share_of_its_oxygens_on_Si": 0.19, "share_of_its_oxygens_on_Hf": 0.5}, "V": {"effective_coordination_number": 3.75, "oxygen_bond_angstrom": 1.725, "share_of_its_oxygens_on_Si": 0.0, "share_of_its_oxygens_on_Hf": 0.5}}, "Si_O_Si_bridges": 47, "oxygens_on_one_Si": 2, "O_O_bonds": 0}, "structure_from_the_learned_potentials": {"cell_angstrom": [10.5, 10.5, 30.0], "elements": "Si O Si Si Si O O O O Si O O Si O O O O O Si O O Si O O Si Si O Si O Si O O O O Si O O Si O Si O O O Si Si O Si Si Si O Si O O O Si O O O O O O O O Si O O O O O Si O O Hf O Hf O O O O O O Hf O O O Hf Hf O Hf O O Hf Hf Hf O O Hf O Hf O O Hf Hf Hf O Hf O O O Hf O O Hf Hf Hf O O O O O O Hf O O Hf O O O O O O O O O O Hf O O Hf Hf O O O O O O O O O Pb O Pb V Pb O V O Pb O Pb O Pb O", "tags": "0000100111000100000111001101100111011011100001101100001110011011110010002212121222122121222221112111211221222211221221211221112222211111121111111111111111111111111", "positions_angstrom": [[8.664, 9.329, 6.398], [10.185, 8.838, 6.337], [7.684, 6.596, 6.251], [7.259, 2.282, 8.677], [7.827, 8.844, 11.74], [2.057, 10.131, 6.319], [5.978, 1.662, 7.883], [2.644, 5.336, 11.235], [4.288, 6.864, 12.553], [2.809, 2.387, 9.227], [9.453, 3.037, 5.404], [3.985, 9.291, 7.794], [4.941, 5.082, 6.424], [10.076, 10.384, 9.526], [10.035, 4.465, 7.653], [1.264, 8.725, 8.383], [8.048, 9.364, 7.918], [1.68, 3.224, 8.45], [7.469, 8.053, 8.717], [3.585, 9.584, 12.678], [3.668, 7.37, 9.882], [2.032, 9.869, 12.325], [6.226, 5.941, 5.908], [8.746, 0.332, 5.788], [5.277, 4.361, 9.337], [3.96, 6.302, 11.115], [8.416, 2.32, 7.562], [9.142, 0.737, 10.545], [4.184, 3.18, 9.466], [5.539, 1.998, 6.337], [4.389, 0.881, 6.067], [0.382, 6.156, 12.45], [0.05, 7.987, 10.606], [7.838, 1.385, 9.876], [3.386, 0.126, 7.108], [2.254, 2.056, 10.698], [0.398, 4.889, 10.092], [2.026, 5.938, 6.272], [8.593, 10.266, 11.709], [5.013, 9.967, 11.895], [6.765, 3.71, 9.263], [6.88, 1.986, 5.414], [7.811, 8.13, 5.65], [4.512, 8.522, 9.095], [0.859, 4.606, 8.567], [10.093, 1.844, 11.223], [1.08, 2.082, 11.802], [1.22, 8.806, 6.761], [1.105, 5.006, 11.552], [5.182, 5.316, 10.626], [9.922, 4.499, 6.024], [8.8, 5.603, 5.629], [1.813, 5.718, 7.872], [5.887, 7.891, 8.577], [10.46, 7.702, 12.21], [1.034, 3.599, 12.377], [5.278, 0.992, 12.321], [4.932, 5.23, 8.028], [3.539, 5.602, 5.806], [1.012, 8.733, 12.925], [1.87, 9.82, 10.706], [0.9, 5.006, 5.508], [4.851, 9.634, 10.297], [0.688, 9.226, 9.775], [7.798, 8.154, 10.281], [8.868, 7.911, 12.631], [4.967, 3.49, 6.113], [1.839, 7.519, 6.018], [8.603, 3.345, 18.589], [8.409, 1.913, 5.99], [7.998, 6.759, 7.865], [3.024, 1.074, 8.352], [6.305, 5.206, 23.07], [7.417, 3.456, 22.78], [2.015, 8.925, 19.205], [10.138, 10.454, 22.582], [8.917, 5.363, 20.411], [7.747, 1.707, 24.594], [3.796, 5.511, 19.912], [4.938, 1.703, 24.546], [10.137, 3.449, 22.578], [3.641, 10.453, 24.169], [7.459, 9.038, 16.812], [2.168, 10.452, 22.777], [7.418, 10.458, 22.78], [10.011, 6.992, 20.436], [1.053, 1.703, 23.059], [6.074, 5.16, 20.992], [1.055, 8.703, 23.062], [2.496, 8.704, 24.591], [2.496, 1.706, 24.585], [8.893, 3.453, 24.167], [1.055, 5.202, 23.06], [4.831, 3.618, 20.437], [0.551, 3.409, 18.868], [5.789, 1.655, 20.877], [6.306, 8.707, 23.068], [0.836, 8.846, 20.907], [5.146, 6.912, 20.415], [2.323, 2.045, 17.084], [4.889, 10.456, 22.586], [0.238, 7.198, 17.096], [9.754, 3.567, 20.483], [8.892, 10.456, 24.169], [7.749, 5.204, 24.596], [7.274, 1.787, 19.015], [10.19, 1.704, 24.538], [4.939, 5.205, 24.544], [2.167, 6.953, 22.778], [6.302, 1.706, 23.069], [5.767, 3.117, 18.802], [8.586, 0.051, 18.832], [3.641, 6.952, 24.17], [3.639, 3.453, 24.169], [9.838, 0.031, 20.489], [10.136, 6.952, 22.578], [4.939, 8.703, 24.541], [4.77, 2.541, 15.717], [2.496, 5.203, 24.59], [8.634, 1.802, 20.65], [3.439, 4.555, 17.402], [8.895, 6.954, 24.17], [7.749, 8.71, 24.595], [0.746, 1.671, 20.899], [1.806, 1.711, 19.034], [2.972, 3.133, 19.859], [4.888, 6.954, 22.585], [10.191, 5.201, 24.535], [4.888, 3.454, 22.586], [2.168, 3.455, 22.773], [10.191, 8.699, 24.538], [5.509, 5.979, 15.34], [6.169, 8.732, 20.924], [3.767, 8.422, 20.084], [3.184, 0.274, 19.454], [7.552, 8.688, 18.9], [8.792, 8.685, 20.613], [7.417, 6.957, 22.785], [4.855, 10.275, 20.466], [2.011, 4.965, 19.08], [6.031, 10.374, 18.85], [1.755, 8.476, 17.294], [9.299, 7.579, 18.449], [9.937, 7.828, 15.484], [8.742, 5.309, 16.632], [0.775, 5.245, 17.295], [6.24, 7.141, 18.762], [1.255, 6.917, 19.242], [6.348, 9.047, 12.379], [5.638, 0.096, 16.548], [2.727, 3.896, 14.805], [9.209, 0.244, 16.619], [9.725, 4.08, 17.296], [7.804, 7.392, 15.113], [1.538, 0.872, 12.816], [3.283, 3.265, 16.262], [0.914, 5.047, 20.906], [6.206, 5.097, 17.246], [0.648, 0.012, 18.871], [4.644, 2.848, 13.373], [7.303, 1.44, 16.969], [3.567, 6.501, 14.629], [9.917, 2.908, 16.221]]}, "structure_after_r2SCAN": {"cell_angstrom": [10.5, 10.5, 30.0], "elements": "Si O Si Si Si O O O O Si O O Si O O O O O Si O O Si O O Si Si O Si O Si O O O O Si O O Si O Si O O O Si Si O Si Si Si O Si O O O Si O O O O O O O O Si O O O O O Si O O Hf O Hf O O O O O O Hf O O O Hf Hf O Hf O O Hf Hf Hf O O Hf O Hf O O Hf Hf Hf O Hf O O O Hf O O Hf Hf Hf O O O O O O Hf O O Hf O O O O O O O O O O Hf O O Hf Hf O O O O O O O O O Pb O Pb V Pb O V O Pb O Pb O Pb O", "tags": "0000100111000100000111001101100111011011100001101100001110011011110010002212121222122121222221112111211221222211221221211221112222211111121111111111111111111111111", "positions_angstrom": [[8.664, 9.329, 6.398], [10.185, 8.838, 6.337], [7.684, 6.596, 6.251], [7.259, 2.282, 8.677], [7.87, 8.87, 11.72], [2.057, 10.131, 6.319], [5.978, 1.662, 7.883], [2.663, 5.328, 11.205], [4.3, 6.911, 12.498], [2.806, 2.386, 9.236], [9.453, 3.037, 5.404], [3.985, 9.291, 7.794], [4.941, 5.082, 6.424], [10.112, 10.406, 9.536], [10.035, 4.465, 7.653], [1.264, 8.725, 8.383], [8.048, 9.364, 7.918], [1.68, 3.224, 8.45], [7.469, 8.053, 8.717], [3.668, 9.694, 12.654], [3.654, 7.362, 9.842], [2.103, 9.916, 12.312], [6.226, 5.941, 5.908], [8.746, 0.332, 5.788], [5.273, 4.357, 9.328], [3.962, 6.314, 11.08], [8.416, 2.32, 7.562], [9.182, 0.775, 10.546], [4.193, 3.168, 9.456], [5.539, 1.998, 6.337], [4.389, 0.881, 6.067], [0.412, 6.164, 12.408], [0.097, 8.035, 10.666], [7.871, 1.421, 9.88], [3.386, 0.126, 7.108], [2.258, 2.075, 10.707], [0.394, 4.887, 10.083], [2.026, 5.938, 6.272], [8.602, 10.305, 11.698], [5.084, 9.957, 11.837], [6.766, 3.712, 9.259], [6.88, 1.986, 5.414], [7.811, 8.13, 5.65], [4.512, 8.522, 9.095], [0.859, 4.606, 8.567], [10.117, 1.881, 11.236], [1.11, 2.112, 11.838], [1.22, 8.806, 6.761], [1.125, 5.007, 11.529], [5.19, 5.32, 10.612], [9.922, 4.499, 6.024], [8.8, 5.603, 5.629], [1.813, 5.718, 7.872], [5.887, 7.891, 8.577], [10.544, 7.73, 12.278], [1.022, 3.635, 12.393], [5.498, 0.966, 12.071], [4.932, 5.23, 8.028], [3.539, 5.602, 5.806], [1.116, 8.764, 12.948], [1.932, 9.833, 10.693], [0.9, 5.006, 5.508], [4.886, 9.606, 10.264], [0.725, 9.244, 9.792], [7.834, 8.154, 10.275], [8.93, 7.992, 12.637], [4.967, 3.49, 6.113], [1.839, 7.519, 6.018], [9.025, 2.43, 17.728], [8.409, 1.913, 5.99], [7.998, 6.759, 7.865], [3.024, 1.074, 8.352], [6.732, 4.279, 22.232], [7.844, 2.529, 21.942], [2.454, 8.021, 18.387], [10.565, 9.527, 21.744], [9.34, 4.432, 19.573], [8.174, 0.78, 23.756], [4.207, 4.597, 19.095], [5.366, 0.776, 23.708], [10.564, 2.522, 21.74], [4.068, 9.526, 23.331], [7.812, 8.098, 15.99], [2.596, 9.526, 21.939], [7.846, 9.531, 21.942], [10.415, 6.075, 19.611], [1.48, 0.776, 22.221], [6.487, 4.234, 20.158], [1.482, 7.776, 22.224], [2.924, 7.777, 23.754], [2.923, 0.779, 23.747], [9.32, 2.526, 23.329], [1.482, 4.275, 22.222], [5.244, 2.691, 19.619], [0.964, 2.482, 18.002], [6.215, 0.73, 20.05], [6.733, 7.78, 22.23], [1.266, 7.931, 20.072], [5.555, 5.986, 19.595], [2.857, 1.168, 16.248], [5.316, 9.529, 21.748], [0.652, 6.305, 16.306], [10.182, 2.638, 19.642], [9.319, 9.529, 23.331], [8.177, 4.278, 23.758], [7.709, 0.849, 18.146], [10.618, 0.777, 23.7], [5.366, 4.278, 23.707], [2.594, 6.026, 21.94], [6.73, 0.78, 22.231], [6.194, 2.194, 17.995], [9.025, -0.895, 17.985], [4.068, 6.026, 23.332], [4.066, 2.526, 23.331], [10.274, -0.889, 19.643], [10.563, 6.025, 21.74], [5.366, 7.776, 23.704], [5.4, 2.003, 15.188], [2.923, 4.276, 23.753], [9.065, 0.872, 19.79], [3.801, 3.762, 16.627], [9.322, 6.027, 23.332], [8.176, 7.783, 23.758], [1.183, 0.749, 20.049], [2.247, 0.798, 18.177], [3.382, 2.225, 19.03], [5.315, 6.027, 21.747], [10.618, 4.275, 23.697], [5.315, 2.527, 21.749], [2.595, 2.528, 21.936], [10.618, 7.772, 23.7], [5.76, 5.34, 14.828], [6.596, 7.817, 20.082], [4.194, 7.512, 19.264], [3.61, -0.637, 18.629], [7.953, 7.785, 18.108], [9.208, 7.774, 19.815], [7.844, 6.03, 21.948], [5.283, 9.364, 19.627], [2.418, 4.063, 18.269], [6.45, 9.456, 18.008], [2.233, 7.526, 16.476], [9.71, 6.675, 17.651], [10.27, 7.157, 14.831], [9.155, 4.417, 15.824], [1.17, 4.342, 16.457], [6.687, 6.196, 17.968], [1.65, 6.01, 18.413], [6.388, 9.014, 12.369], [6.088, -0.811, 15.654], [3.363, 3.124, 13.984], [9.669, -0.772, 15.705], [10.151, 3.16, 16.45], [8.14, 6.383, 14.44], [1.517, 0.867, 12.812], [3.78, 2.46, 15.503], [1.326, 4.118, 20.077], [6.668, 4.156, 16.539], [1.083, -0.904, 18.012], [5.535, 2.918, 12.99], [7.755, 0.495, 16.125], [3.743, 5.854, 14.412], [10.332, 2.022, 15.336]]}, "run_times": ["melt and quench of 2 cells with the learned potential PET-MAD, 64 runs (163 atoms): 3,244 to 5,828 s each on 4 vCPUs (AMD EPYC, Intel Xeon).", "r²SCAN relaxation, 127 runs (163 atoms): 108 to 819 s each on 16 vCPUs (AMD EPYC, Intel Xeon).", "HSE06 single point, 4 runs (163 atoms): 756 to 891 s each on 16 vCPUs (AMD EPYC)."]}